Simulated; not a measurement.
{"formula": "SrTi2O5", "space_group": "Cmcm", "property": "dielectric response", "method": {"name": "r²SCAN perturbation theory, at 0 K", "program": "dft", "known_error": "In our tests against measurements, in r²SCAN, electronic permittivities over 5, in transition metals' compounds, were typically 16% too high (12 crystals), and static ones over 40 were from 6 to 130% too high, the largest worst (8, mostly measured at room temperature)."}, "notes": ["The indices and the reflectance, at normal incidence, hold well below the gap and above the vibrations, and the polarisability is by Clausius and Mossotti's relation. A single permittivity is a mean over directions, and the single index and the reflectance follow from the mean electronic permittivity. The principal indices are listed lowest first, and the birefringence is their spread.", "Tensors have x along a and y in the plane of a and b, and a Born tensor is that of the atom at its site's listed position, with a row for each direction of the field. An element's sites are numbered in the structure's order.", "The listed frequencies are harmonic, at Γ and transverse, with each degenerate set given once. Stability away from Γ wasn't calculated.", "The remaining notes are on the crystal's structure and ground state.", "The gap in r²SCAN is typically 20 to 30% too narrow, by our tests."], "caution": "The crystal's structure or ground state is in some doubt; see the notes after the results.", "structure": {"cell": {"a": 3.873, "b": 10.052, "c": 10.027}, "sites": [["Sr", "4c", 0, 0.0734, 0.25], ["Ti", "8f", 0, 0.3614, 0.059], ["O", "4c", 0, 0.3181, 0.25], ["O", "8f", 0, 0.1734, 0.5327], ["O", "8f", 0, 0.4581, 0.6104]], "relaxed_in": "r²SCAN", "starting_structure": "a calculated one from the Alexandria database"}, "values": {"static_permittivity": 65.8, "electronic_permittivity": 5.22, "ionic_permittivity": 60.6, "refractive_index": 2.28, "principal_refractive_indices": [2.242, 2.297, 2.313], "birefringence": 0.071, "reflectance_below_the_gap": 0.153, "electronic_polarisability_Å3_per_formula_unit": 13.6, "static_permittivity_tensor": [[58.3, 0, 0], [0, 28.9, 0], [0, 0, 110]], "electronic_permittivity_tensor": [[5.28, 0, 0], [0, 5.02, 0], [0, 0, 5.35]], "born_charges_e": [{"site": "Sr", "mean": 2.62, "tensor": [[2.72, 0, 0], [0, 2.35, 0], [0, 0, 2.81]]}, {"site": "Ti", "mean": 5.73, "tensor": [[5.93, 0, 0], [0, 5.56, -0.36], [0, -0.72, 5.7]]}, {"site": "O1", "mean": -2.97, "tensor": [[-1.29, 0, 0], [0, -1.88, 0], [0, 0, -5.73]]}, {"site": "O2", "mean": -3.01, "tensor": [[-4.94, 0, 0], [0, -2.51, 0.61], [0, 0.52, -1.57]]}, {"site": "O3", "mean": -2.55, "tensor": [[-1.7, 0, 0], [0, -3.28, -0.46], [0, -0.65, -2.67]]}], "infrared_active_frequencies_cm-1": [104, 132, 144, 164, 179, 211, 216, 307, 316, 332, 349, 404, 442, 454, 497, 613, 664, 687], "permittivity_that_each_adds": [12.5, 19.4, 2.65, 3.73, 1.27, 11.7, 0.56, 3.67, 2.25, 0.5, 0.68, 0.91, 0.1, 0.02, 0.32, 0.28, 0.02, 0.01], "other_optical_frequencies_cm-1": [78, 110, 130, 131, 138, 139, 174, 226, 243, 264, 265, 274, 329, 352, 358, 371, 406, 450, 455, 479, 480, 509, 554, 557, 588, 718, 728], "highest_polar_longitudinal_frequency_cm-1": 757}, "ground_state": {"method": "r²SCAN", "program": "dft", "energy_above_hull_meV_per_atom": 65, "magnetic_order": "none"}, "notes_on_the_results": {"notes": ["Of the 60.6 that the ions add to the mean permittivity, 19.4 comes from the vibration at 132 cm⁻¹ (kinetic energy 60% Ti and 35% O), 12.5 from that at 104 cm⁻¹ (71% O, 15% Ti and 14% Sr) and 11.7 from that at 211 cm⁻¹ (77% O and 15% Ti). The polar vibrations' mean frequency, weighted by what each adds and taken over inverse squares, is 144 cm⁻¹.", "The lowest optical vibration's kinetic energy is 57% Sr, 23% Ti and 20% O, and the highest one's 94% O.", "The structure's symmetry forbids piezoelectricity.", "The remaining notes are on the crystal's structure and ground state.", "Another structure of this formula, one built by analogy with a form of BaTi₂O₅, in space group C2, lies 53 meV per atom below the crystal."]}, "run_times": {"this_property": ["r²SCAN DFPT Γ-point phonons, permittivity and Born charges with their ground state (16 atoms, 80 k-points, further k-points of its own for the field's response): 5 s on one H100 GPU."]}}